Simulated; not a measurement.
{"formula": "C10H9I3N2", "space_group": "P-1", "property": "relaxed structure and formation energy", "method": {"name": "r²SCAN+rVV10", "program": "dft", "known_error": "On molecular and organic crystals with hydrogen in our tests, none with a Hubbard U, it put 14 formation energies 0.1 eV per atom below their measured enthalpies, and made volumes 5% too small, on average. Its competing phases and elements may have used any of our builds. Put on one zero, their energies agreed within 0.13 meV per atom in nine of ten, but about one magnetic run in fifty ended in another state."}, "notes": ["The values with spin–orbit coupling rest on a further run, with no atom moved. All the others leave it out.", "The hull is built from a list of measured and predicted phases of these elements, in the same method. Most of those were relaxed by a learned potential and then loosely by DFT, which in a few left the potential's cell as it was.", "The formation energy leaves out zero-point energy, which matters with so much hydrogen, and in our tests those of compounds rich in N–H bonds lay 0.06 to 0.19 eV per atom below their measured enthalpies.", "The cohesive energy is relative to free atoms, and not to free molecules.", "An organic compound can lie far above the hull and still keep, since its bonds change only over high barriers.", "The groups are judged by their atoms' distances, and leave out bonds to metals.", "A label such as C1 counts that element's sites, in the structure's order.", "The formation energy is relative to graphite, H₂ molecules, N₂ molecules and solid I₂.", "Our list of phases has no other structure of this formula, so none was compared.", "With spin–orbit coupling a gap in r²SCAN+rVV10 is usually too narrow, so it needn't be nearer the real one than the gap without."], "caution": "Some of these results are doubtful; see the notes after them.", "values": {"formation_energy_eV_per_atom": -0.045, "energy_above_hull_meV_per_atom": 220, "cohesive_energy_eV_per_atom": 4.71, "band_gap_eV": 1.58, "gap_is_direct": false, "least_direct_gap_eV": 1.64, "density_g_per_cm3": 2.71, "volume_Å3_per_atom": 13.72, "magnetic_order": "none", "formation_energy_with_spin_orbit_eV_per_atom": -0.043, "band_gap_with_spin_orbit_eV": 1.43, "least_direct_gap_with_spin_orbit_eV": 1.49, "covalent_groups_of_non_metals_per_formula_unit": {"C10H9N2": 1, "I3": 1}, "dimensions_of_bonding": 0, "is_polar": false, "nearest_neighbours_Å": {"C–H": 1.08, "H–N": 1.1, "C–N": 1.34, "C–C": 1.38, "I–I": 2.95}, "neighbours": {"C1, C3, C7 and C10": "1 H at 1.08 Å and 2 C at 1.38 to 1.40 Å (C–C–C 119°)", "C2, C4, C8 and C9": "1 H at 1.08 Å, 1 N at 1.34 Å and 1 C at 1.38 Å (N–C–C 120 to 122°)", "C5 and C6": "3 C at 1.40 to 1.47 Å", "H1, H2, H3, H4, H6, H7, H8 and H9": "1 C at 1.08 Å", "H5": "1 N at 1.10 Å, facing 1 N at 1.56 Å (N–H···N 177°)", "N1": "2 C at 1.34 Å (119° apart)", "N2": "1 H at 1.10 Å and 2 C at 1.34 Å (C–N–C 122°)", "I1 and I3": "1 I at 2.95 to 2.96 Å", "I2": "2 I at 2.95 and 2.96 Å (177° apart)"}, "lowest_mixture_of_other_formulas": [{"formula": "C", "share_of_atoms": 0.406}, {"formula": "NH4I", "space_group": "P4/nmm", "share_of_atoms": 0.375, "formation_energy_eV_per_atom": -0.499, "structure_is_from": "the Materials Project"}, {"formula": "NH4I3", "space_group": "Pnma", "share_of_atoms": 0.167, "formation_energy_eV_per_atom": -0.387, "structure_is_from": "the Materials Project"}, {"formula": "CH4", "space_group": "I-43m", "share_of_atoms": 0.052, "formation_energy_eV_per_atom": -0.258, "structure_is_from": "the Materials Project"}], "energy_above_that_mixture_meV_per_atom": 220}, "measured": ["Measured at 100 K: a = 8.840 Å, b = 9.653 Å, c = 9.715 Å, α = 107.74°, β = 104.71° and γ = 110.79° (Kochel, Acta Crystallographica E, 2006; COD 2211428). The relaxed volume is 2.4% smaller. In the measured cell, the relaxed fractional coordinates put every atom but H within 0.21 Å of its measured place, and every H within 0.31 Å. A measured place of H is often rough, above all where it was found with X-rays, which hardly see H and put it too near the atom that it is bonded to.", "Measured: volume 14.05 Å³/atom (100 K, diffraction)."], "structure": {"cell": {"a": 8.76, "b": 9.647, "c": 9.451, "alpha": 109.05, "beta": 101.63, "gamma": 110.85}, "sites": [["C", "2i", 0.1102, 0.1734, 0.3776], ["C", "2i", 0.118, 0.0349, 0.3825], ["C", "2i", 0.1665, 0.4867, 0.3533], ["C", "2i", 0.172, 0.6335, 0.3585], ["C", "2i", 0.2299, 0.4792, 0.4971], ["C", "2i", 0.2357, 0.3289, 0.4974], ["C", "2i", 0.29, 0.619, 0.6408], ["C", "2i", 0.2872, 0.7595, 0.6349], ["C", "2i", 0.3688, 0.1957, 0.6163], ["C", "2i", 0.3674, 0.3385, 0.6178], ["H", "2i", 0.006, 0.1592, 0.2815], ["H", "2i", 0.0245, 0.9109, 0.2939], ["H", "2i", 0.1184, 0.3827, 0.2379], ["H", "2i", 0.1283, 0.6446, 0.2487], ["H", "2i", 0.2437, 0.9345, 0.5006], ["H", "2i", 0.3355, 0.6191, 0.7562], ["H", "2i", 0.3325, 0.8697, 0.7446], ["H", "2i", 0.4662, 0.1953, 0.7074], ["H", "2i", 0.4688, 0.4557, 0.7124], ["N", "2i", 0.2316, 0.7675, 0.4965], ["N", "2i", 0.2449, 0.0489, 0.5008], ["I", "2i", 0.2383, 0.4478, 0.9671], ["I", "2i", 0.2633, 0.1693, 0.0182], ["I", "2i", 0.2691, 0.8804, 0.061]], "relaxed_in": "r²SCAN+rVV10", "before_relaxation": {"source": "a measured one from the Crystallography Open Database", "space_group": "P-1", "cell": {"a": 8.84, "b": 9.653, "c": 9.715, "alpha": 107.74, "beta": 104.71, "gamma": 110.79}, "sites": [["C", "2i", 0.1135, 0.1719, 0.3718], ["C", "2i", 0.1215, 0.0334, 0.3777], ["C", "2i", 0.1827, 0.4944, 0.3581], ["C", "2i", 0.1885, 0.6418, 0.3625], ["C", "2i", 0.2262, 0.4774, 0.4981], ["C", "2i", 0.2311, 0.3257, 0.5002], ["C", "2i", 0.2686, 0.6095, 0.6399], ["C", "2i", 0.2689, 0.7505, 0.6342], ["C", "2i", 0.3532, 0.1894, 0.6275], ["C", "2i", 0.3532, 0.3338, 0.6291], ["H", "2i", 0.0293, 0.1629, 0.2818], ["H", "2i", 0.0424, 0.929, 0.2901], ["H", "2i", 0.1492, 0.406, 0.2602], ["H", "2i", 0.1624, 0.6542, 0.2673], ["H", "2i", 0.2422, 0.9403, 0.5007], ["H", "2i", 0.2963, 0.6014, 0.7373], ["H", "2i", 0.2975, 0.8397, 0.7294], ["H", "2i", 0.4361, 0.1946, 0.7157], ["H", "2i", 0.4356, 0.4369, 0.7172], ["N", "2i", 0.2301, 0.7664, 0.498], ["N", "2i", 0.2381, 0.0423, 0.5037], ["I", "2i", 0.2326, 0.4492, 0.9726], ["I", "2i", 0.2664, 0.1738, 0.024], ["I", "2i", 0.2771, 0.886, 0.0611]]}}, "notes_on_the_results": {"notes": ["DFT reaches this structure both by itself and after a learned potential has taken the relaxation's first steps. No distortion of lower symmetry was looked for, except any that an order of spins or orbitals brings, so the crystal may be unstable against one.", "The strongest bonds, judged by their lengths, form separate C₁₀H₉N₂ and I₃ groups, and the shortest contact between those is H–N at 1.56 Å. That joins two of one kind of part, and not parts of different kinds. Between atoms other than H it is N–N at 2.66 Å.", "No moments survive from a start with parallel spins.", "The band gap is indirect, from a point near k = (−0.34, 0.17, 0.53) to the zone-boundary point k = (0.5, −0.5, 0.5). At their nearest, the two edges' k-points lie 0.22 Å⁻¹ apart. The least direct gap lies at the zone-boundary point k = (0.5, −0.5, 0.5). Here k is in the reciprocal axes of the conventional cell.", "In our tests on crystals of molecules, so narrow a gap in r²SCAN+rVV10 was typically 25 to 40% narrower than HSE06's, which may itself be too narrow."]}, "run_times": {"relaxation_and_ground_state": ["The learned potential PET-MAD, first guess at the structure, which DFT may not use (48 atoms): 34 s on 4 vCPUs (AMD EPYC).", "r²SCAN+rVV10 single point, 3 runs (48 atoms): from 6 s (12 k-points) to 20 s (18 k-points, spin-polarised) on 16 vCPUs, summing to 36 s.", "r²SCAN+rVV10 relaxation, 6 runs (48 atoms): from 11 s (12 k-points, 8 steps) to 62 s (18 k-points, 11 steps) on 16 vCPUs, summing to 3.9 min.", "r²SCAN+rVV10 single point with band energies, 4 runs (48 atoms, 18 k-points): from 11 s (bands at 53 k-points) to 51 s (bands at 77 k-points) on 16 vCPUs, summing to 1.8 min.", "r²SCAN+rVV10+SOC single point with band energies, 2 runs (48 atoms, 12 k-points): 17 s (bands at 14 k-points) and 1.9 min (with a search for the band edges over many further k-points) on 16 vCPUs.", "Together these used 2.3 vCPU-hours."]}}